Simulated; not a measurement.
{"material": "AlN with In on 8.33% of the cation sites, as a (0001) film at -2% biaxial strain", "wanted": "its permittivity, stiffness and piezoelectric constants", "series": ["AlN with 4 X on cation sites, in a cell of 48 formula units, as a film at -2% strain: the element X changes", "AlN with 4 In on cation sites, in a cell of 48 formula units, as a film: the strain changes", "AlN with n In on cation sites, in a cell of 48 formula units, as a film at -2% strain: the number n changes"], "method": "Plane-wave PAW DFT in our DFT code, at 0 K, in a neutral periodic cell of 48 formula units, Al44In4N48, with a smooth cutoff centred at 570 eV (510 in HSE06). Structures were searched with the learned potential PET-MAD, and relaxed on the forces of r²SCAN+rVV10. The cations are in one fixed quasi-random arrangement. The film is a bulk cell with no surfaces, whose plane is held at this strain from the same composition's stress-free wurtzite phase (positive is tensile). Its height is free. Values in r²SCAN, PBEsol and LDA are each relaxed again in that functional, on its own lattice. Gaps are between the last filled and the first empty level on four k-points that include Γ, after a search for lower electronic states, and HSE06's are on the r²SCAN+rVV10 structures. Optical permittivities and Born charges are by perturbation theory, on k-points that our DFT code refines. The ions' harmonic response, the stiffness and the Berry phases are by finite differences on the k-point (¼, ¼, ¼).", "definitions": "Permittivities are relative and at fixed strain, stiffnesses are at fixed field, and piezoelectric constants are the proper ones. All are those of one domain, with no part from moving walls, hopping defects or a change of phase. Axis 3 is c, from a cation to the anion that it bonds along c, and the tensors are averaged about it. d33f = e33/C33 and e31f = e31 − e33·C13/C33 are a clamped film's, kt² = e33²/(e33² + ε₀·ε33·C33), and the sound speed is the longitudinal one at open circuit. Stiffnesses are the slopes of the stress in the strained state, and C13 is that of σ3. The effective polar frequency is that at which one vibration with all the Born charges' strength would give the ions' part of the permittivity. The shifts are means along axis 3, for a field or a strain along it, and linearity is tested only there. Coordinations are Hoppe's effective ones.", "known_errors": ["Mean errors of r²SCAN+rVV10 against measurements at room temperature, with marks that were set beforehand: undoped wurtzites' stiffness, 5% on 15 values (mark 10%); undoped wurtzites' piezoelectric constants, 17% on 6 values (mark 20%); undoped wurtzites' static permittivity, 8% on 5 values (mark 15%); AlScN's stiffness, 5% on 14 values (mark 10%) and 8% on 6 changes with doping (mark 50%); AlScN's piezoelectric constants e, 10% on 11 values (mark 20%) and 22% on 2 changes with doping (mark 50%); AlScN's piezoelectric constants d, 13% on 7 values (mark 30%); d33 in wurtzite alloys other than AlScN, 57% on 4 values (mark 30%), which misses; their gain in d33, 37% on 6 changes with doping (mark 50%); AlN alloys' coupling, 36% on 7 values (mark 30%) and 65% on 2 changes with doping (mark 50%), which misses; AlN alloys' sound speed, 6% on 5 values (mark 7%) and 20% on 3 changes with doping (mark 50%); AlN alloys' static permittivity, 19% on 8 values (mark 20%); wurtzites' optical permittivity, 12% on 11 values (mark 10%) and 37% on 5 changes with doping (mark 50%), which misses.", "For AlN and its alloys alone, the sizes were off by these amounts: static permittivity −35 to +15% (9 values); constants e −13 to +24% (14 values); constants d −22 to +28% (9 values); coupling −4 to +94% (7 values); stiffness −16 to +14% (19 values); optical permittivity −6 to −3% (3 values).", "Most alloys' measured values are films' or resonators', and laboratories differ by up to about half, so that error may not all be the method's. Strained films, GaN's piezoelectric constants and hosts other than AlN, GaN and ZnO weren't checked against measurements.", "Against denser k-meshes, in three alloys, the semilocal permittivities, stiffnesses and e33 moved by 0.2% at most, and the shears' e by under 2%.", "In 8 polar cells VASP, along our DFT code's patterns of shifts, differed on average by 12.6% in the ions' part of ε33, 1.2% in e33 and 0.3% in C33.", "In 12 nitride alloys, the standard deviation between two or three quasi-random arrangements was 0 to 8% in e33, 1 to 12% in d33f and 0 to 5% in ε33."], "phases": {"wurtzite": {"static_permittivity_33": {"r²SCAN+rVV10": 9.12, "r²SCAN": 9.16, "PBEsol": 9.72, "LDA": 9.45}, "static_permittivity_11": {"r²SCAN+rVV10": 7.76, "r²SCAN": 7.78, "PBEsol": 8.28, "LDA": 8.08}, "optical_permittivity_33": {"r²SCAN+rVV10": 4.58, "r²SCAN": 4.56, "PBEsol": 4.99, "LDA": 4.88}, "optical_permittivity_11": {"r²SCAN+rVV10": 4.33, "r²SCAN": 4.32, "PBEsol": 4.7, "LDA": 4.6}, "e33_C_per_m2": {"r²SCAN+rVV10": 1.12, "r²SCAN": 1.07, "PBEsol": 1.16, "LDA": 1.21}, "e31_C_per_m2": {"r²SCAN+rVV10": -0.71, "r²SCAN": -0.69, "PBEsol": -0.74, "LDA": -0.76}, "e15_C_per_m2": {"r²SCAN+rVV10": -0.48, "r²SCAN": -0.46, "PBEsol": -0.5, "LDA": -0.52}, "d33f_pm_per_V": {"r²SCAN+rVV10": 2.61, "r²SCAN": 2.51, "PBEsol": 2.9, "LDA": 2.89}, "e31f_C_per_m2": {"r²SCAN+rVV10": -1.0, "r²SCAN": -0.97, "PBEsol": -1.05, "LDA": -1.1}, "thickness_coupling_kt2_percent": {"r²SCAN+rVV10": 3.5, "r²SCAN": 3.2, "PBEsol": 3.7, "LDA": 4.0}, "C33_GPa": {"r²SCAN+rVV10": 427, "r²SCAN": 425, "PBEsol": 399, "LDA": 419}, "C11_GPa": {"r²SCAN+rVV10": 422, "r²SCAN": 421, "PBEsol": 391, "LDA": 410}, "C12_GPa": {"r²SCAN+rVV10": 167, "r²SCAN": 164, "PBEsol": 160, "LDA": 169}, "C13_GPa": {"r²SCAN+rVV10": 111, "r²SCAN": 109, "PBEsol": 110, "LDA": 116}, "C44_GPa": {"r²SCAN+rVV10": 105, "r²SCAN": 106, "PBEsol": 95, "LDA": 99}, "sound_speed_along_c_km_per_s": {"r²SCAN+rVV10": 10.73, "r²SCAN": 10.71, "PBEsol": 10.42, "LDA": 10.57}, "gap_eV": {"r²SCAN+rVV10": 4.23, "r²SCAN": 4.23, "PBEsol": 3.56, "LDA": 3.8, "HSE06": 5.02}, "lattice_constants_A": {"r²SCAN+rVV10": [3.076, 5.092], "r²SCAN": [3.079, 5.099], "PBEsol": [3.083, 5.107], "LDA": [3.059, 5.068]}, "what_explains_them_in_r²SCAN+rVV10": {"c_over_a": 1.656, "mean_u": 0.3756, "least_and_most_buckling_of_a_column_A": [0.53, 0.69], "volume_per_cation_site_A3": 20.86, "density_g_per_cm3": 3.846, "by_element": {"Al": {"coordination": 4.0, "bond_A": 1.876, "bader_charge_e": 2.5, "born_charge_11_33_e": [2.54, 2.68], "shift_against_N_pm_per_MV_per_cm": 0.19, "shift_against_N_pm_per_percent_of_strain": 0.74}, "In": {"coordination": 4.0, "bond_A": 2.086, "bader_charge_e": 1.55, "born_charge_11_33_e": [2.59, 2.77], "shift_against_N_pm_per_MV_per_cm": 0.24, "shift_against_N_pm_per_percent_of_strain": 1.64}, "N": {"coordination": 3.9, "bond_A": 1.884, "bader_charge_e": -2.42, "born_charge_11_33_e": [-2.54, -2.68]}}, "mean_stress_in_the_plane_GPa": -10.0, "effective_polar_frequency_11_33_per_cm": [686, 630], "ions'_part_of_the_permittivity_33": {"linear": 4.54, "between fields of ±1 MV/cm": 4.54}, "with_the_ions_clamped": {"e33_C_per_m2": -0.57, "C33_GPa": 504}, "ions'_part_of_e33_C_per_m2": {"linear": 1.69, "between strains of ±0.5%": 1.69}}}}, "changes": {"from": "AlN with In on 8.33% of the cation sites, as a (0001) film at 0% biaxial strain", "the wurtzite phase's static permittivity along c": {"r²SCAN+rVV10": -0.34, "r²SCAN": -0.33, "PBEsol": -0.4, "LDA": -0.38, "methods_agree_on_the_sign": "yes"}, "the wurtzite phase's e33, in C/m²": {"r²SCAN+rVV10": -0.32, "r²SCAN": -0.33, "PBEsol": -0.33, "LDA": -0.34, "methods_agree_on_the_sign": "yes"}, "the wurtzite phase's d33 with its plane clamped, in pm/V": {"r²SCAN+rVV10": -1.27, "r²SCAN": -1.25, "PBEsol": -1.42, "LDA": -1.38, "methods_agree_on_the_sign": "yes"}, "the wurtzite phase's thickness coupling kt², in %": {"r²SCAN+rVV10": -2.8, "r²SCAN": -2.7, "PBEsol": -3.0, "LDA": -3.1, "methods_agree_on_the_sign": "yes"}, "the wurtzite phase's C33, in GPa": {"r²SCAN+rVV10": 55, "r²SCAN": 54, "PBEsol": 54, "LDA": 57, "methods_agree_on_the_sign": "yes"}}, "r²SCAN+rVV10_structure_of_the_wurtzite_phase": {"cell_A": [[9.227, 0.0, 0.0], [0.0, 10.654, 0.0], [0.0, 0.0, 10.184]], "fractional_positions": {"Al": "0.9989 0.0016 0.9996; 0.1654 0.2501 0.9996; 0.0012 0.1668 0.2494; 0.1624 0.4161 0.2463; 0.9957 0.9997 0.4990; 0.1619 0.2511 0.4991; 0.9999 0.1668 0.7487; 0.1610 0.4164 0.7548; 0.9983 0.5006 0.9995; 0.1647 0.7498 0.0005; 0.0022 0.6668 0.2492; 0.1631 0.9162 0.2449; 0.9951 0.4991 0.4998; 0.1616 0.7517 0.4987; 0.0012 0.6657 0.7490; 0.1621 0.9159 0.7550; 0.3326 0.0001 0.9998; 0.5007 0.2467 0.0053; 0.3306 0.1690 0.2463; 0.5024 0.4116 0.2461; 0.5047 0.2469 0.4945; 0.3312 0.1649 0.7540; 0.3304 0.5018 0.0060; 0.4987 0.7511 0.9962; 0.3301 0.6719 0.2471; 0.5001 0.9195 0.2452; 0.5024 0.7528 0.5051; 0.3292 0.6727 0.7545; 0.5021 0.9167 0.7551; 0.6683 0.0004 0.9993; 0.8336 0.2495 0.9990; 0.6690 0.1646 0.2492; 0.8364 0.4122 0.2498; 0.6720 0.9981 0.4988; 0.8336 0.2487 0.4986; 0.6683 0.1619 0.7483; 0.8373 0.4154 0.7501; 0.6700 0.4989 0.0017; 0.8363 0.7518 0.9955; 0.8368 0.9198 0.2486; 0.6743 0.4978 0.5021; 0.8363 0.7510 0.5047; 0.6699 0.6692 0.7496; 0.8352 0.9175 0.7498", "In": "0.3325 0.0002 0.5013; 0.5011 0.4131 0.7563; 0.3321 0.5012 0.4959; 0.6670 0.6685 0.2532", "N": "0.0003 0.0035 0.1852; 0.1649 0.2509 0.1847; 0.9989 0.1646 0.4375; 0.1471 0.4102 0.4294; 0.0004 0.0011 0.6869; 0.1672 0.2507 0.6881; 0.9999 0.1671 0.9356; 0.1653 0.4168 0.9415; 0.9977 0.5012 0.1857; 0.1646 0.7499 0.1853; 0.9981 0.6644 0.4377; 0.1482 0.9112 0.4291; 0.9999 0.4994 0.6870; 0.1644 0.7530 0.6867; 0.0008 0.6657 0.9351; 0.1644 0.9163 0.9412; 0.3309 0.0019 0.1888; 0.5009 0.2447 0.1894; 0.3313 0.1842 0.4299; 0.5193 0.4101 0.4324; 0.3312 0.9971 0.7085; 0.4992 0.2310 0.6793; 0.3332 0.1681 0.9403; 0.4988 0.4158 0.9617; 0.3328 0.5012 0.1948; 0.4853 0.7587 0.1781; 0.3340 0.6874 0.4315; 0.5177 0.9106 0.4298; 0.3163 0.5092 0.7010; 0.4988 0.7509 0.6925; 0.3315 0.6674 0.9400; 0.5014 0.9182 0.9399; 0.6689 0.9996 0.1853; 0.8351 0.2474 0.1865; 0.6703 0.1627 0.4359; 0.8343 0.4139 0.4363; 0.6680 0.9964 0.6867; 0.8326 0.2491 0.6868; 0.6664 0.1669 0.9362; 0.8340 0.4154 0.9362; 0.6706 0.4850 0.1836; 0.8500 0.7591 0.1798; 0.6683 0.6659 0.4593; 0.8342 0.9144 0.4364; 0.6828 0.5062 0.6856; 0.8370 0.7523 0.6909; 0.6675 0.6663 0.9389; 0.8339 0.9184 0.9355"}}, "run_times": ["one phase's search with PET-MAD, and its r²SCAN+rVV10 relaxations in our DFT code (96 atoms): 124 s on 4 vCPUs (AMD EPYC).", "one phase's search with PET-MAD, and its r²SCAN+rVV10 relaxations in our DFT code (96 atoms): 125 s on 8 vCPUs (AMD EPYC).", "one phase's r²SCAN+rVV10 relaxations in our DFT code as a clamped film, with starts and steps from PET-MAD (96 atoms): 135 s on 8 vCPUs (AMD EPYC).", "r²SCAN+rVV10 relaxations and responses to fields and strains, for 1 phase, in our DFT code (96 atoms): 49 s on one H200.", "the phases relaxed again in r²SCAN, in our DFT code, with steps from PET-MAD (96 atoms): 84 s on 8 vCPUs (AMD EPYC).", "r²SCAN relaxations and responses to fields and strains, for 1 phase, in our DFT code (96 atoms): 28 s on one H200.", "the phases relaxed again in PBEsol, in our DFT code, with steps from PET-MAD (96 atoms): 62 s on 8 vCPUs (AMD EPYC).", "PBEsol relaxations and responses to fields and strains, for 1 phase, in our DFT code (96 atoms): 27 s on one H200.", "the phases relaxed again in LDA, in our DFT code, with steps from PET-MAD (96 atoms): 68 s on 8 vCPUs (AMD EPYC).", "LDA relaxations and responses to fields and strains, for 1 phase, in our DFT code (96 atoms): 28 s on one H200.", "HSE06 single points in our DFT code, with a search for lower electronic states (96 atoms): 9 s on one H200."]}